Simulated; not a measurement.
{"formula": "Na2AmS3", "space_group": "C2/m", "property": "electric field gradients and quadrupole couplings", "method": {"name": "r²SCAN", "program": "dft", "known_error": "In our tests on 74 crystals, none a known magnet or with a U, 83 quadrupole couplings lay typically 10% from the measured ones, but small ones can be far off, and in four salts with nearly degenerate d orbitals Fe's Mössbauer splittings were mostly 1.6 to 3 times too large."}, "notes": ["The gradients are for atoms at rest. Vzz is the tensor's principal value of largest size. A coupling is the size of eQVzz/h, for the isotope's tabulated quadrupole moment Q (Stone, IAEA, INDC(NDS)-0833, 2021). A site's number counts its element's sites in the structure's order.", "Spin–orbit coupling is left out, which can move the gradients at and beside Am. In our tests it moved some heavy elements' by next to nothing, and Bi's in Bi₂Se₃ by over half.", "The gradients are those of the magnetic state, whose order, uneven filling of the orbitals or slight distortion can give a site a gradient or an asymmetry that the structure's symmetry forbids. Where it makes a site's atoms differ, the largest is given. An NQR line leaves out the hyperfine field of that order, which would split it.", "The remaining notes are on the crystal's structure and ground state.", "Nearly all the compounds of Am from which the hull is built are copies of like elements' compounds, so a missing competing phase is likelier than usual.", "A partly filled 5f shell has several states in r²SCAN, and a calculation can end in one that is up to 0.1 eV per atom above the lowest, with another gap and another ranking of the magnetic orders. In our tests against measurement, r²SCAN bound trivalent americium too weakly, by about 0.8 eV for each Am atom, and tetravalent by 0.4. So it can make americium divalent where it really isn't.", "The ground state's moments on americium are the spins alone, without the orbital moments that spin–orbit coupling brings. In trivalent americium, the usual kind, the orbital moment cancels the spin, so americium may really have no moment.", "r²SCAN puts the filled 5f levels of americium too high and the empty ones too low, which can close a gap, and then makes its magnetic order unreliable.", "r²SCAN can give a metal moments that are too large, or that the real one lacks, and can choose the wrong order."], "caution": "Some of these results are doubtful; see the notes after them.", "structure": {"cell": {"a": 6.985, "b": 12.087, "c": 6.931, "beta": 109.71}, "sites": [["Na", "2a", 0, 0, 0], ["Na", "2d", 0, 0.5, 0.5], ["Na", "4g", 0, 0.3398, 0], ["Am", "4h", 0, 0.1668, 0.5], ["S", "4i", 0.2235, 0, 0.7303], ["S", "8j", 0.2458, 0.1774, 0.2725]], "relaxed_in": "r²SCAN", "starting_structure": "a guess, made by putting other elements into another crystal's structure, with its cell estimated from like compounds, by learned potentials and a fit to DFT's volumes"}, "values": {"sites": {"Na1": {"Vzz_1e21_V_per_m2": -0.86, "asymmetry": 0.19, "Vzz_axis": "towards a neighbouring S", "isotope": "23Na", "quadrupole_coupling_size_MHz": 2.15, "highest_NQR_line_MHz": 1.08}, "Na2": {"Vzz_1e21_V_per_m2": 0.31, "asymmetry": 0.05, "Vzz_axis": "at 58° to its shortest bond (to S)", "isotope": "23Na", "quadrupole_coupling_size_MHz": 0.776, "highest_NQR_line_MHz": 0.388}, "Na3": {"Vzz_1e21_V_per_m2": 0.45, "asymmetry": 0.68, "Vzz_axis": "towards a neighbouring S", "isotope": "23Na", "quadrupole_coupling_size_MHz": 1.14, "highest_NQR_line_MHz": 0.614}, "Am": {"Vzz_1e21_V_per_m2": null}, "S1": {"Vzz_1e21_V_per_m2": -2.46, "asymmetry": 0.63, "isotope": "33S", "quadrupole_coupling_size_MHz": 4.14, "highest_NQR_line_MHz": 2.2}, "S2": {"Vzz_1e21_V_per_m2": -2.55, "asymmetry": 0.65, "isotope": "33S", "quadrupole_coupling_size_MHz": 4.28, "highest_NQR_line_MHz": 2.29}}}, "ground_state": {"method": "r²SCAN", "program": "dft", "energy_above_hull_meV_per_atom": 28, "magnetic_order": "ferromagnetic", "kind_of_order_is_decided_in_this_method": false}, "notes_on_the_results": {"notes": ["In 10²¹ V/m², Vzz comes out as +9.64 (asymmetry 0.09) at Am. That isn't given as a value, since the f shell may be partly filled, and this calculation can't be relied on for which of its orbitals are filled.", "At S1 and S2, a coarser mesh of k-points may change the gradient by up to a quarter, or by 0.04 × 10²¹ V/m² where it is small.", "The remaining notes are on the crystal's structure and ground state.", "The magnetic order is undecided, since the lowest states are too close to rank with confidence."]}, "run_times": {"this_property": ["r²SCAN single point with electric field gradients, 2 runs (12 atoms, spin-polarised): 21 s (288 k-points) and 46 s (9×9×9 k-mesh) on 16 vCPUs (AMD EPYC)."]}}